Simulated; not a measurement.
{"formula": "Ba2PdP", "space_group": "P2_1/m", "property": "Bader charges", "method": {"name": "r²SCAN+rVV10, with Bader's analysis of the density", "program": "our DFT code", "known_error": "In our tests on over 100 crystals, our DFT code's and VASP's mean charges of an element differed by 0.01 e in the median, and by about 0.3 e at most, in perchlorates, where our DFT code's match a calculation with all the electrons."}, "notes": ["Sites are numbered by element in the order of the structure's list, and are given only where an element's atoms differ by 0.05 e or more.", "A Bader charge is not an oxidation state: in a salt it's usually smaller, and in an alloy it also counts how the atoms share the space.", "Our own script averages the atoms' charges, and gives any maximum of the density on a bond between two like atoms of a non-metal or metalloid to those atoms.", "Electrons between the atoms, as in an electride, count as an atom's unless the density has a maximum there."], "values": {"mean_charges_e": {"Ba": 1.15, "Pd": -0.96, "P": -1.34}, "charges_of_unlike_sites_e": {"Ba1": 1.18, "Ba2": 1.12}, "mean_basin_volumes_Å3": {"Ba": 29.9, "Pd": 29.5, "P": 30.2}}, "structure": {"cell": {"a": 6.246, "b": 4.536, "c": 8.859, "beta": 107.85}, "sites": [["Ba", "2e", 0.2076, 0.25, 0.4172], ["Ba", "2e", 0.7105, 0.25, 0.9366], ["Pd", "2e", 0.2047, 0.25, 0.765], ["P", "2e", 0.6606, 0.25, 0.2866]], "relaxed_in": "r²SCAN+rVV10", "starting_structure": "a calculated one from the Alexandria database"}, "ground_state": {"method": "r²SCAN+rVV10", "program": "our DFT code", "energy_above_hull_meV_per_atom": 138, "magnetic_order": "none"}, "run_times": {"this_property": ["Our DFT code, r²SCAN+rVV10 single point with Bader charges (8 atoms, 378 k-points): 12 s on 16 vCPUs (AMD EPYC)."]}}